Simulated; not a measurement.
{"formula": "ZrRuPt2", "space_group": "P4/mmm", "property": "plasma frequency and Fermi velocity", "method": {"name": "r²SCAN", "program": "The DFT code and BoltzTraP2 26.3.1", "known_error": "In our tests on 28 metals, its plasma frequencies missed the measured ones by 13% in the median and were mostly too high, most of all in the magnets Fe and FeSn, at 1.7 and 2.6 times the measured."}, "notes": ["BoltzTraP2 interpolated the bands from 720 irreducible k-points. The sums over the Fermi surface are at 300 K, without spin–orbit coupling. The plasma frequency is Drude's, unscreened. All electrons are taken to have one mean free path λ, which isn't calculated. Correlations that make electrons heavier are left out."], "values": {"plasma_frequency_eV": 5.12, "rms_fermi_velocity_1e5_m_per_s": 5.06, "resistivity_times_mean_free_path_1e-16_ohm_m2": 10.2, "lowest_plasma_frequency_eV": 4.77, "highest_plasma_frequency_eV": 5.76, "resistivity_times_mean_free_path_along_best_axis_1e-16_ohm_m2": 8.13, "resistivity_times_mean_free_path_along_worst_axis_1e-16_ohm_m2": 11.7}, "structure": {"cell": {"a": 3.926, "c": 4.097}, "sites": [["Zr", "1a", 0, 0, 0], ["Ru", "1c", 0.5, 0.5, 0], ["Pt", "2e", 0, 0.5, 0.5]], "relaxed_in": "r²SCAN", "starting_structure": "a calculated one from the Alexandria database"}, "ground_state": {"method": "r²SCAN", "program": "dft", "energy_above_hull_meV_per_atom": 27, "magnetic_order": "none"}, "notes_on_the_results": {"notes": ["The plasma frequency is 4.77 eV in the ab plane and 5.76 along c, with a root mean square of 5.12. On their own k-mesh, these sums have 0.62 states per eV and atom at the Fermi level.", "The resistivity times λ is 11.7 × 10⁻¹⁶ Ω m² in the ab plane and 8.13 along c, with a harmonic mean of 10.2."]}, "run_times": {"this_property": ["r²SCAN single point with band energies, 5 runs (4 atoms, 686 k-points): from 8 s (bands at 120 k-points) to 16 s (bands at 720 k-points) on 4 vCPUs (AMD EPYC), summing to 62 s.", "BoltzTraP2, band interpolation and Boltzmann transport, 3 runs (4 atoms, 5 bands): from 11 s (120 irreducible k-points) to 14 s (294 irreducible k-points) on 4 vCPUs (AMD EPYC), summing to 38 s.", "Together these used 6.7 vCPU-minutes."]}}